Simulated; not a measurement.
{"material": "amorphous B₄₉C₂₄H₁₇N₁₀ at 2.634 g/cm³", "nominal_atomic_percent": {"B": 49.0, "C": 24.0, "H": 17.0, "N": 10.0}, "how_its_cells_were_made": "Learned potentials (NEPs) cooled 6 melts of about 113 atoms (starting temperature 3500 to 4000 K) at 34 to 490 K/ps, at the stated density. Of several coolings of each, the amorphous one of lowest energy was annealed by the learned potential PET-MAD. The amorphous ones were 6 from NEP89. VASP, in r²SCAN+rVV10 without spin, then relaxed each glass's atoms at 0 K. Springs hindered gas molecules from forming while it was hot. The density is an input. So fast a quench leaves far more dangling bonds than a real film has, and the composition may really crystallise or unmix.", "cell": "Number 5 of 6. One cell's values scatter about the glass's.", "atoms_in_the_cell": {"B": 55, "C": 27, "H": 19, "N": 12}, "structure": {"method": "A learned potential's quench, last relaxed in r²SCAN+rVV10 by our DFT code.", "cubic_cell_side_angstrom": 8.868, "positions_angstrom": {"B": [[1.97, 4.97, 6.31], [5.96, 3.7, 7.3], [0.43, 0.56, 5.89], [1.69, 7.39, 6.74], [1.8, 2.99, 2.58], [0.71, 3.76, 6.0], [7.96, 8.61, 4.45], [6.72, 0.05, 7.9], [5.35, 7.47, 4.56], [5.98, 1.0, 1.22], [0.89, 1.91, 3.44], [6.37, 2.63, 0.21], [3.93, 3.3, 0.38], [0.08, 7.83, 3.36], [2.63, 1.88, 7.32], [8.57, 4.99, 3.28], [2.67, 7.69, 1.59], [4.45, 2.66, 4.09], [6.97, 5.96, 4.2], [1.8, 3.47, 7.49], [3.7, 6.44, 6.02], [7.69, 6.15, 7.68], [1.56, 3.67, 0.28], [1.32, 2.17, 6.27], [7.72, 0.19, 2.77], [8.69, 3.25, 3.41], [4.42, 1.18, 8.24], [5.93, 3.76, 3.89], [0.31, 8.03, 8.44], [6.65, 0.68, 4.06], [5.94, 4.87, 1.03], [7.44, 1.31, 8.63], [8.25, 3.93, 1.72], [4.9, 0.96, 5.68], [0.47, 6.29, 4.42], [8.04, 6.56, 1.22], [6.96, 3.02, 2.72], [0.05, 2.26, 4.99], [4.08, 7.79, 0.73], [2.36, 1.28, 0.81], [5.9, 5.53, 6.11], [2.01, 8.36, 4.73], [5.9, 6.45, 8.42], [2.39, 1.06, 3.12], [0.83, 4.5, 4.38], [5.88, 7.26, 2.01], [1.92, 5.34, 2.36], [3.27, 4.6, 4.16], [1.77, 1.14, 4.82], [1.25, 6.11, 8.81], [0.53, 0.04, 1.03], [6.9, 1.35, 6.72], [4.85, 0.47, 3.0], [8.13, 7.27, 6.38], [5.38, 7.71, 7.09]], "C": [[1.47, 7.27, 3.81], [2.45, 6.72, 2.8], [6.78, 1.42, 2.56], [4.44, 7.1, 8.3], [6.88, 3.68, 1.18], [1.29, 4.99, 1.02], [2.01, 0.23, 1.83], [6.49, 4.67, 5.02], [4.14, 2.36, 5.55], [2.0, 6.09, 7.47], [5.78, 6.63, 3.39], [6.37, 5.19, 7.54], [0.45, 8.23, 6.9], [7.99, 7.02, 4.79], [7.74, 1.15, 5.36], [5.2, 0.09, 4.46], [7.05, 2.62, 7.61], [0.01, 5.36, 1.84], [3.53, 6.15, 7.55], [5.35, 0.55, 7.12], [4.52, 3.37, 6.67], [2.8, 1.84, 5.77], [5.16, 8.55, 1.62], [3.42, 3.26, 7.71], [2.92, 0.8, 8.37], [8.81, 1.4, 0.43], [6.89, 7.52, 7.46]], "H": [[8.81, 2.27, 1.11], [1.89, 7.07, 0.56], [8.61, 4.16, 6.55], [4.31, 4.3, 6.15], [0.17, 1.18, 2.86], [2.64, 8.65, 8.16], [7.4, 5.32, 3.16], [3.43, 6.61, 3.29], [0.62, 1.66, 8.48], [3.98, 2.08, 2.15], [3.85, 5.16, 7.78], [5.73, 2.56, 4.31], [7.35, 4.17, 5.45], [4.34, 4.13, 2.49], [7.99, 3.14, 7.64], [3.32, 8.52, 6.35], [3.92, 5.38, 0.8], [5.1, 5.81, 3.18], [8.46, 6.02, 6.66]], "N": [[4.45, 4.07, 3.53], [6.46, 6.31, 1.02], [5.15, 6.81, 5.84], [2.06, 4.23, 3.41], [3.04, 5.28, 5.35], [8.33, 7.94, 2.0], [2.84, 7.79, 5.83], [4.97, 2.11, 0.41], [8.68, 6.64, 8.74], [2.36, 2.76, 1.18], [4.51, 4.56, 0.97], [3.91, 1.64, 3.06]]}}, "density": {"method": "It's an input.", "g_per_cm3": 2.63}, "pressure": {"method": "The static pressure at that density, in r²SCAN+rVV10 by our DFT code.", "known_error": "It was within 1.5 GPa of VASP's in 19 films. It depends on the quench, and isn't a prediction of a deposited film's stress.", "caution": "Some of these results are doubtful; see the notes after them.", "gpa": 17.1, "notes_on_the_results": {"caution": ["At this density the quenched network is strongly compressed, so the values below aren't those of a film that is free of stress."]}}, "thermal_conductivity": {"method": "Calculated by the harmonic theory of Allen and Feldman, in r²SCAN+rVV10 without spin, by our plane-wave PAW DFT code. That relaxed the cell's atoms again at its volume, to 0.003 eV/Å, and found its force constants by perturbation theory, at 500 eV and the k-point (¼, ¼, ¼). They were interpolated to 4×4×4 wavevectors, with the long-ranged forces of the Born charges. A mode's diffusivity sums its couplings to the others by the heat flux, and we gave that sum's delta function a Gaussian's standard deviation of 2.4 meV, which is four spacings of the lower half of the modes. The modes have Bose–Einstein statistics, and the structure is frozen at every temperature. Anharmonicity, the long free paths of sound waves, any electrons' heat and a film's interfaces are left out.", "known_error": "It failed its check, and can read far too low. For 17 films of silicon nitride, silicon and carbon at room temperature, it gave a median 0.7 of the measured value, and 0.4 to 1.0 for eight in ten. It told them apart no better than one constant does. Hydrogenated silicon came out at a third of the measured value, and a bulk diamond-like carbon at under a tenth. Three carbon films read 0.8 to 1.5 at room temperature, and 0.4 to 0.9 at 100 K.", "cautions": ["Some of these results are doubtful; see the notes after them."], "at_300_k_w_per_m_k": 1.78, "along_x_y_and_z_at_300_k_w_per_m_k": [1.53, 1.81, 2.01], "by_temperature_w_per_m_k": {"100 K": 0.462, "150 K": 0.849, "200 K": 1.21, "250 K": 1.53, "300 K": 1.78, "400 K": 2.15, "500 K": 2.39, "600 K": 2.54}, "notes_on_the_results": {"cautions": ["In this cell, halving or doubling the Gaussian changes the value at 300 K by 11%.", "In this cell, halving or doubling the Gaussian changes the value at 100 K by 33%."]}}, "dielectric_response": {"method": "Perturbation theory in r²SCAN+rVV10 by our DFT code, on a shifted 2×2×2 mesh, with the ions' part from the harmonic modes at Γ. One soft mode can dominate that part in a cell.", "known_error": "These weren't checked against measurements, and defect levels in a quenched cell's gap can inflate them. In 16 cells the electronic constant was a median 7% above that of a method in VASP, and the static one 11%. In this cell, the program warned that the k-points may be too few for this response.", "electronic_dielectric_constant": 11.1, "static_dielectric_constant": 17.7, "mean_born_charges_e": {"B": 1.3, "C": -1.65, "H": 0.0, "N": -2.23}}, "run_times": ["r²SCAN+rVV10 relaxation, perturbation theory with a field and Allen–Feldman sums in our DFT code (113 atoms): 433 s on 16 vCPUs (AMD EPYC)."]}